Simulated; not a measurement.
{"formula": "MgSiAs2", "space_group": "I-42d", "property": "point defect", "of": {"defect": "Si vacancy"}, "method": {"name": "r²SCAN supercell at one k-point, searched from several starting structures in PBEsol, corrected for its size, and set against HSE06's band edges", "program": "VASP 6.6.1, with our DFT code for the band edges and the permittivity, and pydefect 0.10.1 for the correction", "known_error": "This sort of defect wasn't checked systematically, but donors' levels deeper than 0.1 eV were 0.4 eV from measured ones on average, and anion vacancies' 0.6 eV, and localised holes were up to 0.8 eV too deep; formation energies were 0.5 eV off for Schottky and Frenkel pairs, nearly all in halides, and a like calculation of neutral oxygen vacancies was 0.8 eV off."}, "notes": ["Charges from +2 to −4 were calculated, in a supercell of 48 atoms whose images lie 10.8 Å apart. There, at one mean-value k-point, away from Γ, VASP relaxed 44 defect structures with PBEsol, and then, with r²SCAN, the best at each charge that the defect held. A relaxation stops, often at its first step in the second functional, once it is predicted to gain under 4 meV more in the first or 8 meV in the second, and that gain is counted. One that runs out of steps may have up to 50 meV left. The size correction (after Kumagai and Oba) uses a static permittivity of 10.7 to 11.0 by axis.", "At a charge of −2 or above, the vacancy's holes can bond the anions around it in many ways. So further starting structures brought those anions together, or moved one towards the empty site. The most promising new structures, if any, were also relaxed in r²SCAN, and count where it finds them clearly lower. A still lower one isn't ruled out.", "The remaining notes are on the crystal's structure and ground state.", "The gap in r²SCAN is typically 20 to 30% too narrow, by our tests."], "caution": "Some of these results are doubtful; see the notes after them.", "values": {"host_band_gap_eV": 1.81, "stable_charges": [2, 1, 0, -3], "further_charges_may_be_stable": true, "transition_levels": [{"charges": "+2/+1", "above_valence_band_eV": 0.45, "below_conduction_band_eV": 1.36}, {"charges": "+1/0", "above_valence_band_eV": 0.58, "below_conduction_band_eV": 1.23}, {"charges": "0/-3", "above_valence_band_eV": null, "below_conduction_band_eV": null}], "formation_energy_with_fermi_level_at_valence_band_top_eV": {"+2": 1.37, "+1": 1.81, "0": 2.4, "-1": 4.0, "-2": 5.45, "-3": 6.94, "-4": 8.92}, "formation_energy_with_fermi_level_in_mid_gap_eV": 2.4, "growth_for_these_energies": {"favours_the_defect": "most", "chemical_potentials_from_elements_at_0_K_eV": {"Si": -0.28}, "in_equilibrium_with": ["solid Mg₃As₂ from the Materials Project", "solid MgAs₄ from the Materials Project"]}, "opposite_growth": {"chemical_potentials_from_elements_at_0_K_eV": {"Si": 0.0}, "in_equilibrium_with": ["elemental Si"], "adds_to_formation_energy_eV": 0.28}, "unpaired_electrons": {"+2": 0, "+1": 1, "0": 0, "-3": 1}, "capture_of_a_carrier": {"charge_before": 1, "captures": "electron", "zero_phonon_line_eV": 1.23, "relaxation_energy_eV": 0.56, "mean_phonon_energy_meV": 23, "huang_rhys_factor": 24.4, "classical_barrier_to_nonradiative_capture_eV": 0.2, "emission_peak_if_radiative_eV": 0.67, "emission_width_at_300_K_eV": 0.42}}, "structure": {"cell": {"a": 5.916, "c": 10.691}, "sites": [["Mg", "4a", 0, 0, 0], ["Si", "4b", 0, 0, 0.5], ["As", "8d", 0.2867, 0.25, 0.125]], "relaxed_in": "r²SCAN", "starting_structure": "a calculated one from the Materials Project"}, "ground_state": {"method": "r²SCAN", "program": "our DFT code", "energy_above_hull_meV_per_atom": 0, "magnetic_order": "none"}, "notes_on_the_results": {"notes": ["Aligned by the mean electrostatic potential, HSE06's valence-band top lies 0.22 eV below r²SCAN's, and its conduction-band bottom 0.07 eV above r²SCAN's, whose gap is 1.52 eV with the supercell's settings. Unless it is said below, a deep level stays put while those edges move, so its depth changes by that edge's shift.", "The level (0/−3) isn't settled, since if the localised hole comes out too deep, it comes out too near the valence band. The crossing (0/−4) doesn't depend on that, and lies 1.63 eV above the valence-band top.", "At a charge of −4, its 4 nearest As (at first 2.36 Å away) move about 0.15 Å inwards. At a charge of 0, one As atom nearby moves 2.2 Å, into the empty site, and then has 3 As at 2.44 to 2.48 Å. At a charge of +1, with one unpaired electron and 44% of the atoms' spin on one Si, one As atom nearby moves 2.1 Å, into the empty site, and then has 3 As at 2.46 Å. At a charge of +2, one As atom nearby moves 2.1 Å, into the empty site, and then has 3 As at 2.46 Å. At a charge of −3 the defect has the localised hole. 44% of its orbital is on one As, with 26% in all on two more As nearby. The first As's bond to Si, of 2.28 Å, lengthens by 0.04 Å, and its 2 bonds to Mg, of 2.56 Å, lengthen by between 0.01 and 0.07 Å. The As moves 0.18 Å relative to those neighbours.", "At a charge of +1 the defect can capture an electron from the conduction-band bottom, which frees 1.23 eV. The atoms then move, by 5.3 amu^½ Å in mass-weighted distance, and give 0.56 eV to phonons, so the emission peaks at 0.67 eV. Of that relaxation, 0.04 eV is the correction for the cell's size, mostly for the ions' polarisation beyond it. The motion and its forces are only those within the cell. By the forces that set off that motion, the phonons' mean energy is 23 meV, and so the Huang–Rhys factor is 24. That makes the band 0.27 eV wide at half its height in the cold, and 0.42 eV at 300 K. The two states' parabolas cross 0.20 eV up, which is the classical barrier to capture without light. Any error in HSE06's gap passes into these energies. Stiff modes rule the phonons' mean energy, so the Huang–Rhys factor is a lower bound. In our tests in GaN, this method's emission peaks were 0.15 to 0.9 eV too low.", "These numbers aren't settled, and are only for information. Counted from the valence-band top, the runs put the level (0/−3) at 1.51 eV.", "The size correction reaches 3.3 eV, so the energy at a charge of −4 is less sure. The charge +1 is stable by only 0.07 eV, which is within this method's error, so it may not be stable at all. At a charge of 0, +1 and +2 it has in effect become As on Si's site beside a vacancy of As. No barrier to that change was calculated, so a plain vacancy may persist, with other levels. Only the nearest neighbours are listed, so longer bonds may be left out."]}, "run_times": {"this_property": ["Our DFT code, r²SCAN single point (8 atoms, 75 k-points): 7 s on 4 vCPUs (Intel Xeon 6975P-C).", "Our DFT code, HSE06 single point with band energies (8 atoms, 75 k-points, bands at 3 k-points): 53 s on 16 vCPUs (AMD EPYC).", "Our DFT code, r²SCAN single point with band energies (8 atoms, 5×5×5 k-mesh, bands at 4 k-points): 6 s on 4 vCPUs (Intel Xeon 6975P-C).", "Our DFT code, r²SCAN DFPT Γ-point phonons, permittivity and Born charges with their ground state (8 atoms, 75 k-points, 7×7×7 k-mesh for the density and further k-points of its own for the field's response): 2.4 min on 4 vCPUs (Intel Xeon).", "pydefect, finite-size charge corrections, 45 runs: 2 to 4 s each on 4 vCPUs (AMD EPYC), summing to 1.8 min.", "Its runs, timed or not, include those on the perfect crystal, and any on an element, but not those behind its hull of competing phases."]}}